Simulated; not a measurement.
{"formula": "Sc4TiAl", "space_group": "Cmmm", "property": "orbital make-up of the electronic states", "method": {"name": "r²SCAN, with Löwdin's projections of the states", "program": "our DFT code", "known_error": "In our tests on 61 crystals, our DFT code and VASP agreed within 0.05 eV on a centre and 1 point on a share nine times in ten, but another choice of orbitals often changes a share by 10 to 60% of itself, and typically moves a centre by 0.1 eV, or by 0.3 for an early metal's d and 0.7 for a metal's p."}, "notes": ["Our DFT code projects the states on free atoms' orbitals, made orthogonal by Löwdin's method, and our own script averages over energy, so counts and shares are approximate.", "A shell's centre is the mean energy of the middle 80% of its filled states, over all its element's atoms, and its marks are the means around their 10% and 90% points. Its count includes its share of the bonds, so a formally empty shell has one too.", "Energies are from the Fermi level, and states are counted down to −17 eV. A shell may have gaps between its marks, so its centre is a mean and needn't be a level. Weight in a distant band can pull a mark far out, and the centre too.", "Densities of states are of both spins, and are converged to about 5%, except beside narrow peaks and in dips. Those at the Fermi level are averaged over about 0.1 eV, so beside a steep edge they take in its tail.", "The rest of the states lies in shells that aren't named, such as most elements' outer s, or in no orbital, as between the atoms. Most metals' empty p shells aren't projected on, so their neighbours' counts and shares take in part of that weight.", "The d shell of Sc is wide enough to take in part of the neighbours' states, so its weight in the filled states and at the Fermi level can be too high.", "The remaining notes are on the crystal's structure and ground state.", "r²SCAN can give a metal moments that are too large, or that the real one lacks, and can choose the wrong order."], "structure": {"cell": {"a": 4.412, "b": 13.52, "c": 4.389}, "sites": [["Sc", "4i", 0, 0.3427, 0], ["Sc", "4j", 0, 0.1529, 0.5], ["Ti", "2a", 0, 0, 0], ["Al", "2c", 0.5, 0, 0.5]], "relaxed_in": "r²SCAN", "starting_structure": "a calculated one from the Alexandria database"}, "values": {"filled_shells": {"Sc 3d": {"electrons_per_atom": 1.9, "centre_eV": -1.07, "lower_mark_eV": -2.6, "upper_mark_eV": -0.2}, "Ti 3d": {"electrons_per_atom": 2.8, "centre_eV": -1.21, "lower_mark_eV": -2.6, "upper_mark_eV": -0.4}, "Al 3p": {"electrons_per_atom": 2.8, "centre_eV": -2.01, "lower_mark_eV": -3.7, "upper_mark_eV": -0.7}}, "states_at_the_fermi_level_per_eV_per_atom": 0.96, "mean_states_per_eV_per_atom_in_ranges_from_the_fermi_level": {"−1.5 to 0 eV": 1.09, "−0.3 to 0 eV": 0.91, "0 to 0.3 eV": 1.03, "0 to 1.5 eV": 1.34}, "shares_at_the_fermi_level_percent": {"Sc 3d": 75, "Ti 3d": 12, "Al 3p": 4, "the rest": 10}, "states_at_the_fermi_level_per_eV_per_atom_of_its_element": {"Sc 3d": 1.08, "Ti 3d": 0.71, "Al 3p": 0.21}}, "ground_state": {"method": "r²SCAN", "program": "our DFT code", "energy_above_hull_meV_per_atom": 73, "magnetic_order": "antiferromagnetic"}, "notes_on_the_results": {"notes": ["Within 1.5 eV of the Fermi level the density of states, per eV and atom and averaged over about 0.1 eV, is highest (1.84) at +0.60 eV. Within 1.5 eV of the Fermi level it is lowest (0.78) at −0.65 eV."]}, "run_times": {"this_property": ["Our DFT code, r²SCAN single point with density of states (12 atoms, 192 k-points, 1,125-point k-mesh for the density of states, spin-polarised): 71 s on 16 vCPUs (Intel Xeon)."]}}